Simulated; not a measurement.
{"formula": "Ti3O5(OH)2", "space_group": "C2/m", "property": "the gap in a hybrid whose share of exact exchange follows the crystal's screening", "method": {"name": "a dielectric-dependent hybrid, starting from the crystal as relaxed in r²SCAN+rVV10", "program": "dft", "run_in": "DD-r²SCANH", "in_general": "DD-r²SCANH is r²SCAN with a share 1/ε∞ of exact exchange at every range. Elements beyond Ni bring spin–orbit coupling, except beside some lanthanides. Zero-point motion, narrowing wide gaps by up to 1 eV, is omitted. Allowing for both, over 39 solids (Riemelmoser et al., 2026, Nat. Commun. 17, 8323) its mean error was 0.1 eV for gaps under 4.5 eV and 0.4 above. HSE06 rivals it only below 2 eV. The DFT code gives the permittivity and the levels, and our own scripts find the band edges among them.", "caveats": ["This hybrid has no fitted number, but its authors chose r²SCAN as its base by agreement with measured band gaps, and this crystal may have been among those compared."]}, "values": {"band_gap_by_DD-r²SCANH_in_eV": 5.71, "excess_of_the_least_direct_gap_over_the_band_gap_by_DD-r²SCANH_in_eV": 0.06, "electronic_permittivity_by_r²SCAN": 4.23}, "structure": {"cell": {"a": 15.793, "b": 3.724, "c": 9.412, "beta": 98.29}, "sites": [["Ti", "4i", 0.1229, 0, 0.349], ["Ti", "4i", 0.1736, 0, 0.0172], ["Ti", "4i", 0.2286, 0, 0.7162], ["O", "4i", 0.0131, 0, 0.3581], ["O", "4i", 0.0779, 0, 0.1165], ["O", "4i", 0.133, 0, 0.8322], ["O", "4i", 0.1695, 0, 0.545], ["O", "4i", 0.2393, 0, 0.244], ["O", "4i", 0.2936, 0, 0.9545], ["O", "4i", 0.3467, 0, 0.6699], ["H", "4i", 0.0163, 0, 0.104], ["H", "4i", 0.044, 0, 0.6983]], "relaxed_in": "r²SCAN+rVV10", "starting_structure": "a calculated one from the Materials Project"}, "notes_on_the_results": {"notes": ["The DFT code calculated the crystal as relaxed in r²SCAN+rVV10, with no atom moved, in the dielectric-dependent hybrid DD-r²SCANH, which here is r²SCAN with 23.7% exact exchange at every range.", "That share is the inverse of the electronic permittivity, which by perturbation theory in r²SCAN is 4.23, the mean of the principal values 3.71, 4.38 and 4.59.", "Band gap in DD-r²SCANH, without spin–orbit coupling: 5.71 eV, indirect, from a point near k = (0.22, 0.13, 0.2) to the zone-boundary point k = (1, 0, 0). The least direct gap is 5.77 eV, at a point near k = (0.3, 0, 0.2). Here k is in the reciprocal axes of the conventional cell."]}, "run_times": {"this_calculation": ["r²SCAN DFPT permittivity and Born charges with their ground state (24 atoms, 36 k-points, further k-points of its own for the field's response): 10 s on 16 vCPUs (AMD EPYC).", "r²SCAN-based global hybrid single point with band energies (24 atoms, 25 k-points, bands at 11 k-points): 96 s on 16 vCPUs (AMD EPYC).", "Together these used 28 vCPU-minutes."]}}